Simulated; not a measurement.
{"property": "XPS core-level shifts at a defect", "host": "4H-SiC", "formula": "SiC", "space_group": "P6_3mc", "defect": "Al on a site of Si next to P on a site of Si", "symbol": "Al_Si–P_Si(0)", "charge": 0, "series": ["Core-level shifts of Al in 4H-SiC", "Core-level shifts of P in 4H-SiC", "Core-level shifts of the host's atoms around a guest on a site of Si next to P on a site of Si in 4H-SiC"], "method": "Every value is calculated by DFT, and not measured, in the plane-wave PAW program VASP 6.6.1. The cell has 160 sites, on a lattice from r²SCAN in our DFT code, with one mean-value k-point, a cutoff of 410 eV and the PAW files Al_GW, C, P_GW and Si_GW. The start is the lowest state of this charge in an earlier search of many sites, shapes and spins, in r²SCAN and HSE06. Its relaxation is in the meta-GGA r²SCAN, as a closed shell. That state's bonds, charges and core levels are used to choose at most three atoms, within 5.5 Å of the defect. On that structure, r²SCAN, the screened hybrid HSE06 and the GGA PBEsol give each one's binding energy as the difference of two total energies (ΔSCF), without and with a whole core hole. Its electron leaves the cell, the valence electrons relax, and the atoms and the other core electrons are held. The hole has no spin, and there is no spin–orbit coupling. Such an energy holds a constant of the PAW file, so only its shift is given, from a reference in the same supercell. Our own code aligns each cell with the perfect one by its far atoms' core levels, and takes out the potential of a charged defect's images, as Kumagai and Oba's point charges (Phys. Rev. B 89, 195205) in the crystal's calculated static permittivity. Bader charges are from critic2, with the smooth valence density summed in the whole density's basins, so they can differ from all-electron ones. The warm-ups start from neutral atoms' density, which in a charged cell draws a harmless warning from VASP's mixer (BRMIX).", "definitions": "A positive shift is to a higher binding energy. It's that between two peaks of one sample, with one Fermi level, in the limit of few defects. A defect that moves the Fermi level also moves all the peaks together, which isn't counted. A charged defect's own potential is counted, with no screening by free carriers or by a nearby defect of the other sign. The initial-state part is from the Kohn–Sham core level in the ground state, and the screening part is the rest, which is negative where the electrons screen the hole better than at the reference. The final state is the one that an SCF with a closed shell reached, and there are no satellites, widths or intensities. Few atoms lie beside a dilute defect, so a shift doesn't show that its peak could be seen. A small v is a vacancy.", "lab_check": "This method missed its lab check, whose mark was a mean miss of 25%. On 36 shifts of a host's atom with one or two known bonds changed, r²SCAN's mean miss was 0.63 eV, or 56% of the measured shifts' mean size (59% in HSE06 and 52% in PBEsol). Of the 34 that were measured at 0.3 eV or more, it gave 33 the right sign and 1 almost no shift, but it gave the smaller shift of Si–H in silicon the wrong sign. All are lines of O, C, Si, Ge or As, so no metal's line was checked, and none was measured at a lone defect in a bulk crystal. They are of the same bond at a surface, at an interface or in a film, where its strain, screening and charge differ. Our shift was too large in 13 of the 14 where our defect was charged (mostly O–H), and too small in 15 of the 22 where it was neutral. On 6 shifts between two forms of a guest, mostly in heavily doped or implanted samples, r²SCAN's mean miss was 2.55 eV (89%), with every sign right. Most of that miss is from two shifts in SiO₂ between forms of opposite charge, which it made about 2.5 times too large.", "known_error": "In our tests in r²SCAN, a cell about twice as large moved 35 shifts at 16 charged defects by a mean 0.02 eV (1.5% of their mean size) and at most 0.08, and 12 shifts at 6 neutral ones by a mean 0.04 eV (6%) and at most 0.15, at a deep defect in silicon. A cutoff of 600 eV with harder PAW files for the light elements moved 20 shifts by a mean 0.01 eV (0.7%). Like atoms' core levels in the perfect cells differ by up to 0.04 eV, and mostly by under 0.01, so a shift of under 0.1 eV means little. Searching 61 defects again, with three times the random moves, found a lower state at 7 of their 183 stable charges (4%).", "notes": ["In our tests on a few gas molecules, the frozen core of this PAW file for Al put two Al 2p shifts a mean 0.15 eV (12%) off all-electron ΔSCF's in PySCF.", "In our tests on a few gas molecules, the frozen core of this PAW file for P made P 2p shifts about 8% larger than all-electron ΔSCF's in PySCF."], "lines": [{"line": "Al 2p", "atom": "Al1", "which": "the defect's own Al", "neighbours_in_r²SCAN": "4 C at 1.96 to 2.01 Å", "Bader_charge_in_r²SCAN_e": 2.3, "against": "the line of Al_Si(-1) in the same crystal", "shift_eV": {"r²SCAN": 0.51, "HSE06": 0.51, "PBEsol": 0.49}, "agreement_between_methods": "The three methods agree on the sign. They span 0.02 eV, or 4% of their mean size.", "parts_in_r²SCAN_eV": {"initial_state": 0.52, "screening": -0.01}, "alignment_and_images_included_in_r²SCAN_eV": 0.34, "reference_sites_in_r²SCAN": [{"neighbours": "4 C at 1.97 to 1.98 Å", "Bader_charge_e": 2.29}]}, {"line": "P 2p", "atom": "P2", "which": "the defect's own P", "neighbours_in_r²SCAN": "4 C at 1.77 to 1.83 Å", "Bader_charge_in_r²SCAN_e": 2.36, "against": "the line of P_Si(+1) in the same crystal", "shift_eV": {"r²SCAN": -0.48, "HSE06": -0.49, "PBEsol": -0.48}, "agreement_between_methods": "The three methods agree on the sign. They span 0.01 eV, or 2% of their mean size.", "parts_in_r²SCAN_eV": {"initial_state": -0.5, "screening": 0.02}, "alignment_and_images_included_in_r²SCAN_eV": -0.35, "reference_sites_in_r²SCAN": [{"neighbours": "4 C at 1.82 Å", "Bader_charge_e": 2.33}]}, {"line": "C 1s", "atom": "C3", "which": "the C whose bonds the defect changes most, or one of several such, which is on or near a site of its own, 1.8 Å from the nearest part of the defect", "neighbours_in_r²SCAN": "1 P at 1.77 Å, 2 Si at 1.88 to 1.89 Å and 1 Al at 2.01 Å", "Bader_charge_in_r²SCAN_e": -2.55, "against": "the line of C on the same kind of site in the perfect crystal", "shift_eV": {"r²SCAN": 0.15, "HSE06": 0.14, "PBEsol": 0.14}, "shift_from_the_mean_line_of_all_its_sites_eV": {"r²SCAN": 0.12, "HSE06": 0.12, "PBEsol": 0.11}, "agreement_between_methods": "The three methods agree on the sign. They span 0.01 eV, or 7% of their mean size.", "parts_in_r²SCAN_eV": {"initial_state": 0.16, "screening": -0.01}, "alignment_and_images_included_in_r²SCAN_eV": -0.01, "reference_sites_in_r²SCAN": [{"is_this_atom's": true, "share": 0.5, "neighbours": "4 Si at 1.88 to 1.90 Å", "Bader_charge_e": -2.73, "shift_from_the_mean_eV": -0.03}, {"share": 0.5, "neighbours": "4 Si at 1.89 Å", "Bader_charge_e": -2.73, "shift_from_the_mean_eV": 0.03}]}], "structure_in_r²SCAN": {"shape": "One Al lies on a 4-fold site of Si, with 4 C at 1.96 to 2.01 Å. One P lies on a 4-fold site of Si, with 4 C at 1.77 to 1.83 Å. Those two atoms are 3.09 Å apart. The site of Si that holds Al is of kind 1 of 2, which has 4 C at 1.88 to 1.89 Å in the perfect crystal. The site of Si that holds P is of kind 1 of 2, which has 4 C at 1.88 to 1.89 Å in the perfect crystal.", "largest_force_eV_per_Å": 0.02, "triplet_above_the_closed_shell_at_this_structure_and_k_point_eV": 3.0, "nearest_and_most_shifted_atoms": {"columns": "atom, x, y and z (Å from the defect's middle), Bader charge (e), and initial-state shift (eV; Al 2p, C 1s, P 2p and Si 2p) from its own site in the perfect crystal, or for one of the defect's own atoms from its reference", "rows": ["Al1 0.761 1.345 0.004 +2.30 +0.52", "P2 -0.761 -1.345 -0.004 +2.36 -0.50", "C3 0.706 -0.563 -0.626 -2.55 +0.16", "C4 -0.785 -3.070 -0.594 -2.49 +0.79", "C5 -2.256 -0.480 -0.600 -2.47 +0.83", "C6 -0.773 -1.336 1.826 -2.47 +0.82", "C7 -0.847 2.266 -0.651 -2.78 -0.73", "C8 2.378 2.257 -0.651 -2.78 -0.73", "C9 0.768 1.332 1.979 -2.78 -0.69", "Si10 2.295 -1.351 0.009 +2.74 +0.04", "Si11 -2.300 1.355 0.005 +2.74 +0.01", "Si12 0.754 -0.461 -2.516 +2.73 +0.05", "Si13 -0.780 3.994 -0.002 +2.75 -0.19", "Si14 2.316 3.989 -0.003 +2.74 -0.19", "Si15 0.781 -3.999 0.014 +2.73 +0.19", "Si16 -0.762 0.466 2.523 +2.73 +0.00", "Si17 2.318 2.226 -2.506 +2.73 -0.19"]}, "references": {"Al_Si(-1)": "One Al lies on a 4-fold site of Si, with 4 C at 1.97 to 1.98 Å. The site of Si that holds Al is of kind 2 of 2, which has 4 C at 1.89 to 1.90 Å in the perfect crystal.", "P_Si(+1)": "One P lies on a 4-fold site of Si, with 4 C at 1.82 Å. The site of Si that holds P is of kind 1 of 2, which has 4 C at 1.88 to 1.89 Å in the perfect crystal."}, "primitive_cell_Å": ["3.0779 0.0000 0.0000", "-1.5390 2.6655 0.0000", "0.0000 0.0000 10.0772"], "supercell_matrix": [[0, 4, 0], [2, -1, -1], [-5, -2, 0]], "nearest_image_Å": 12.3}, "run_times": ["r²SCAN relaxation in VASP, with core levels and a triplet's single point, 3 runs (160 atoms): 224 to 641 s each on 16 vCPUs (Intel Xeon).", "r²SCAN relaxation of the perfect cell in VASP, with core levels and Bader charges (160 atoms): 369 s on 16 vCPUs (AMD EPYC).", "r²SCAN single point in VASP, and its Bader charges in critic2, 4 runs (160 atoms): 203 to 369 s each on 16 vCPUs (AMD EPYC).", "r²SCAN single points without a core hole and with each, in VASP, from a semilocal warm-up, 4 runs (160 atoms): 296 to 752 s each on 16 vCPUs (AMD EPYC, Intel Xeon).", "HSE06 single point without a core hole, in VASP, from a semilocal warm-up, 4 runs (160 atoms): 477 to 800 s each on 16 vCPUs (AMD EPYC, Intel Xeon).", "HSE06 single point with a core hole, in VASP, from a semilocal warm-up, 7 runs (160 atoms): 462 to 867 s each on 16 vCPUs (AMD EPYC, Intel Xeon).", "PBEsol single points without a core hole and with each, in VASP, from a semilocal warm-up, 4 runs (160 atoms): 165 to 550 s each on 16 vCPUs (AMD EPYC, Intel Xeon).", "PBEsol single point without a core hole, in VASP, from a semilocal warm-up (160 atoms): 72 s on 16 vCPUs (AMD EPYC)."]}